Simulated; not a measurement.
{"formula": "Hg4TeSeS2", "space_group": "I-42m", "property": "surface energy and work function", "of": {"face": "(1 1 0)", "terminations": ["Hg, with 2 S at 0.08 Å beneath it as cut", "Hg2TeSe, with Hg at 2.08 Å beneath it as cut"]}, "method": {"name": "r²SCAN+rVV10 on a slab", "program": "dft", "known_error": "In our r²SCAN tests, work functions were 0.2 eV too low on average and up to 0.7 (37 faces of 16 crystals), and five elements' mean surface energies within 21% of measurement; compounds' are untested."}, "notes": ["The surface stress is rough: in our test on one face of a metal, it went from 0.8 to 1.9 N/m with the mesh and the thickness.", "The cut breaks 3.8 Hg–S (2.58 Å), 1.9 Hg–Se (2.66 Å) and 1.9 Hg–Te (2.79 Å) bonds per nm², for the two new faces together.", "The slab's two sides differ, so its energy and stress are their means, and any pair of numbers is in the order of the terminations.", "The slab is bare and stoichiometric. A learned potential (PET-OMat) chose its cut and starting positions, from which r²SCAN+rVV10 relaxed it, with its middle held. A reconstruction may have been missed, and no other thickness was tried.", "The values leave out spin–orbit coupling."], "caution": "Some of these results are doubtful; see the notes after them.", "structure": {"cell": {"a": 6.117, "c": 12.222}, "sites": [["Hg", "8i", 0.2406, 0.2406, 0.3649], ["Te", "2a", 0, 0, 0], ["Se", "2b", 0, 0, 0.5], ["S", "4d", 0, 0.5, 0.25]], "relaxed_in": "r²SCAN+rVV10", "starting_structure": "a calculated one from the Alexandria database", "slab": {"atoms": 24, "thickness_A": 13.0, "surface_cell": {"a": 7.49, "b": 7.49, "gamma": 109.4}}}, "values": {"mean_surface_energy_J_per_m2": 0.3, "work_function_eV": null, "mean_tensile_surface_stress_averaged_over_directions_N_per_m": 0.3, "outer_atoms_move_out_from_slab_middle_A": [{"Hg": -0.4}, {"Hg": -0.65, "Te": 0.35, "Se": 0.22}]}, "ground_state": {"method": "r²SCAN+rVV10", "program": "dft", "energy_above_hull_meV_per_atom": 45, "magnetic_order": "none"}, "notes_on_the_results": {"notes": ["The crystal has next to no gap, but the slab has one of 0.46 eV, and its Fermi level is taken at the middle of that. So its levels are unreliable, and aren't given as values.", "The atoms of so soft a crystal can stay where the learned potential left them, with forces under the limit, so the outer atoms' moves are unsure.", "The remaining notes are on the crystal's structure and ground state.", "The ground state's bands, in r²SCAN+rVV10, touch or overlap only slightly, and that functional can close a real gap."]}, "run_times": {"this_property": ["The learned potential PET-OMat, first guess at the structure, which DFT may not use (8 atoms): 10 s on 4 vCPUs (AMD EPYC).", "The learned potential PET-OMat, screening and relaxations of candidate slabs, 3 runs (at most 112 atoms): from 41 s (1 face) to 4.5 min (13 faces) on 16 vCPUs (Intel Xeon), summing to 6.8 min.", "r²SCAN+rVV10 relaxation in a fixed cell, 5 runs (cell with vacuum): from 60 s (24 atoms, 25 k-points, 6 steps) to 5.3 min (48 atoms, 20 k-points, 8 steps) on 16 vCPUs (AMD EPYC), summing to 15 min.", "r²SCAN+rVV10 single point, 9 runs: from 37 s (8 atoms, 960 k-points) to 3.1 min (48 atoms, 40 k-points, cell with vacuum) on 16 vCPUs (AMD EPYC), summing to 16 min.", "r²SCAN+rVV10 single point with band energies, 4 runs (cell with vacuum): from 84 s (24 atoms, 81 k-points, bands at 13 k-points) to 4.0 min (48 atoms, 36 k-points, bands at 14 k-points) on 16 vCPUs (AMD EPYC), summing to 11 min.", "Together these used 13 vCPU-hours.", "These runs were for 5 cuts of its faces together."]}}